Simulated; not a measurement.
{"formula": "WB2", "space_group": "Pmmn", "property": "Bader charges", "method": {"name": "r²SCAN, with Bader's analysis of the density", "program": "our DFT code", "known_error": "In our tests on over 100 crystals, our DFT code's and VASP's mean charges of an element differed by 0.01 e in the median, and by about 0.3 e at most, in perchlorates, where our DFT code's match a calculation with all the electrons."}, "notes": ["A Bader charge is not an oxidation state: in a salt it's usually smaller, and in an alloy it also counts how the atoms share the space.", "Our own script averages the atoms' charges, and gives any maximum of the density on a bond between two like atoms of a non-metal or metalloid to those atoms.", "Electrons between the atoms, as in an electride, count as an atom's unless the density has a maximum there.", "The values leave out spin–orbit coupling."], "values": {"mean_charges_e": {"W": 1.01, "B": -0.5}, "mean_basin_volumes_Å3": {"W": 12.9, "B": 7.9}}, "structure": {"origin_choice": 2, "cell": {"a": 2.917, "b": 4.649, "c": 4.214}, "sites": [["W", "2a", 0.25, 0.25, 0.1211], ["B", "4e", 0.25, 0.0573, 0.6157]], "relaxed_in": "r²SCAN", "starting_structure": "a calculated one from the Open Quantum Materials Database"}, "ground_state": {"method": "r²SCAN", "program": "our DFT code", "energy_above_hull_meV_per_atom": 13, "magnetic_order": "none"}, "notes_on_the_results": {"notes": ["The remaining notes are on the crystal's structure and ground state.", "The crystal lies 13 meV per atom above another structure of this formula, one from our own calculations in space group P6_3/mmc."]}, "run_times": {"this_property": ["Our DFT code, r²SCAN single point with Bader charges (6 atoms, 1,512 k-points): 18 s on 4 vCPUs (AMD EPYC)."]}}